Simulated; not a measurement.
{"formula": "BaIn2O4", "space_group": "Fd-3m", "property": "Bader charges", "method": {"name": "r²SCAN, with Bader's analysis of the density", "program": "our DFT code", "known_error": "In our tests on over 100 crystals, our DFT code's and VASP's mean charges of an element differed by 0.01 e in the median, and by about 0.3 e at most, in perchlorates, where our DFT code's match a calculation with all the electrons."}, "notes": ["A Bader charge is not an oxidation state: in a salt it's usually smaller, and in an alloy it also counts how the atoms share the space.", "Our own script averages the atoms' charges, and gives any maximum of the density on a bond between two like atoms of a non-metal or metalloid to those atoms.", "The remaining notes are on the crystal's structure and ground state.", "The gap of an oxide of Zn, Cd, In or tetravalent Sn in r²SCAN is often half the real one."], "caution": "The crystal's structure or ground state is in some doubt; see the notes after the results.", "values": {"mean_charges_e": {"Ba": 1.53, "In": 1.9, "O": -1.34}, "mean_basin_volumes_Å3": {"Ba": 26.5, "In": 12.8, "O": 15.1}}, "structure": {"origin_choice": 2, "cell": {"a": 9.654}, "sites": [["Ba", "8a", 0.125, 0.125, 0.125], ["In", "16d", 0.5, 0.5, 0.5], ["O", "32e", 0.2717, 0.2717, 0.2717]], "relaxed_in": "r²SCAN", "starting_structure": "a calculated one from the Open Quantum Materials Database"}, "ground_state": {"method": "r²SCAN", "program": "our DFT code", "energy_above_hull_meV_per_atom": 65, "magnetic_order": "none"}, "notes_on_the_results": {"notes": ["The remaining notes are on the crystal's structure and ground state.", "The crystal lies 65 meV per atom above another structure of this formula, one from OQMD in space group P2_1/m.", "Another structure of this formula, one from the Materials Project in space group P2_1/c, lies 45 meV per atom below the crystal."]}, "run_times": {"this_property": ["Our DFT code, r²SCAN single point with Bader charges (14 atoms, 6×6×6 k-mesh): 13 s on 4 vCPUs (AMD EPYC)."]}}